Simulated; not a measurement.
{"formula": "In4SnSe7", "space_group": "Pmn2_1", "property": "effective masses", "method": {"name": "r²SCAN+rVV10 without spin–orbit coupling or phonons, as the bare bands' conductivity masses, averaged over each edge's carriers at 300 K", "program": "The DFT code and BoltzTraP2 26.3.1", "known_error": "In our tests against HSE06 with spin–orbit coupling, r²SCAN's mean masses were 8% off for the electrons of 12 semiconductors and 13% off for the holes of nine, which were mostly too light."}, "notes": ["A carrier's mass is the harmonic mean over directions.", "The distance to the next band is the least at one k-point, among the states within 0.1 eV of the edge.", "Spin–orbit coupling on its heavy atoms can change the masses markedly.", "Coordinates of k are in the reciprocal axes of the conventional cell.", "The remaining notes are on the crystal's structure and ground state.", "The gap in r²SCAN+rVV10 is typically 20 to 30% too narrow, by our tests."], "caution": "The crystal's structure or ground state is in some doubt; see the notes after the results.", "structure": {"cell": {"a": 16.067, "b": 6.985, "c": 6.542}, "sites": [["In", "4b", 0.1227, 0.1564, 0], ["In", "4b", 0.2462, 0.6766, 0.0014], ["Sn", "2a", 0, 0.4536, 0.5313], ["Se", "2a", 0, 0.3805, 0.106], ["Se", "4b", 0.1124, 0.1615, 0.5961], ["Se", "4b", 0.1123, 0.8178, 0.1345], ["Se", "4b", 0.2341, 0.6858, 0.5988]], "relaxed_in": "r²SCAN+rVV10", "starting_structure": "a calculated one from the Alexandria database"}, "values": {"electron_mass_mₑ": 0.81, "electron_masses_by_direction_mₑ": {"along b": 0.52, "along c": 0.75, "along a": 2.3}, "electron_density_of_states_mass_mₑ": 1.3, "effective_density_of_conduction_states_at_300_K_per_cm3": 3.8e+19, "conduction_bottom_at": "near k = (0.38, 0, 0)", "distance_to_the_next_conduction_band_eV": 0.0, "hole_mass_mₑ": 1.9, "hole_masses_by_direction_mₑ": {"along c": 1.3, "along a": 1.4, "along b": 16}, "hole_density_of_states_mass_mₑ": 2.7, "effective_density_of_valence_states_at_300_K_per_cm3": 1.1e+20, "valence_top_at": "zone-boundary point k = (0, 0.5, 0)", "distance_to_the_next_valence_band_eV": 0.0}, "ground_state": {"method": "r²SCAN+rVV10", "program": "dft", "energy_above_hull_meV_per_atom": 32, "magnetic_order": "none"}, "notes_on_the_results": {"notes": ["The conduction band comes within 0.02 eV of its bottom at Γ too.", "The remaining notes are on the crystal's structure and ground state.", "Another structure of this formula, one built by analogy with a form of Ga₄SnSe₇, in space group Pc, lies 10 meV per atom below the crystal."]}, "run_times": {"this_property": ["r²SCAN+rVV10 single point with band energies, 6 runs (24 atoms, 18 k-points): from 50 s (bands at 24 k-points) to 5.7 min (bands at 320 k-points) on 16 vCPUs, summing to 17 min.", "r²SCAN+rVV10 single point with band energies (24 atoms, 18 k-points, bands at 2 k-points): 59 s on 4 vCPUs (Intel Xeon).", "BoltzTraP2, band interpolation and Boltzmann transport (24 atoms, 8 bands, 477 irreducible k-points): 6 s on 4 vCPUs (Intel Xeon).", "Together these used 4.6 vCPU-hours."]}}